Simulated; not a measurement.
{"material": "amorphous SiO₂/largely crystalline HfO₂ with an oxide layer of 75% B and 25% Ga", "family": "dipole layers between amorphous silica and largely crystalline hafnia", "design": {"dopant": "B", "codopant": "Ga", "share": 25}, "added_cations_1e14_per_cm2": {"B": 5.44, "Ga": 1.81}, "method": "Learned potentials made this structure. NEP89 quenched the two films, and PET-MAD relaxed them, and then, with every mass set to 25 u, melted the middle of the stack at 5000 K, held it at 3200 K for 4.5 ps, cooled it to 1400 K in 9 ps and then to 100 K, and relaxed it. r²SCAN at 500 eV (PAW, Γ point, dipole correction) then relaxed it for up to 12 steps, towards 0.12 eV/Å. Atoms tagged 0 stayed where the potentials put them, and those tagged 2 moved as one body. The undoped stacks' and crystalline oxides' values were calculated beforehand in the DFT code, with the same PAW files. A threshold shift is the vacuum step of a blank, which is the same stack with a layer of HfO₂, less this stack's.", "check_against_measurements": "This method missed its check: for six elements, differences between mean shifts were 0.32 V off, where 0.25 was allowed and predicting no change gives 0.44. That supports a large change's direction, and not its size. The other quantities are unchecked. No measured shift was compared for B. No measured shift was compared for Ga.", "limits": "There is no silicon channel, gate metal or fixed charge, and the layer was put at the interface by hand. The potentials have no explicit long-range electrostatics. PET-MAD's energies favour large dipoles more than r²SCAN's do, so it probably exaggerates differences between layers. The slab's free faces can set its gap. The melt's height is fixed by an assumed volume for each oxide, which the added thickness mostly repeats.", "note": "This is one small glass. Its step scatters from glass to glass by 0.6 to 1.2 V, depending on the layer, so only the mean of many is a prediction. A state's shares are as the DFT code divides it among the atoms, and another division would give other shares.", "zero_of_the_shifts": "The blank only adds HfO₂ to HfO₂, which should shift nothing, yet its vacuum step lies 0.26 ± 0.05 V from that of the stack with no layer, for an unknown cause. So the zero of these shifts is unsure by about that much, and those from the blank were mostly more negative than the measured ones.", "threshold_shift_of_all_cells_V": {"mean": 0.026, "standard_error": 0.08, "cells": 128, "mean_from_the_stack_with_no_layer": 0.29}, "r2SCAN": {"vacuum_step_hafnia_less_silica_eV": -1.741, "slab_gap_eV": 4.205, "highest_filled_state_shares": {"Si": 0.0, "O": 0.95, "Hf": 0.05, "Ga": 0.0, "B": 0.0}, "lowest_empty_state_shares": {"Si": 0.0, "O": 0.39, "Hf": 0.6, "Ga": 0.0, "B": 0.01}, "threshold_shift_V": 0.233, "largest_force_left_eV_per_angstrom": 0.107, "dopants": {"B": {"effective_coordination_number": 2.96, "oxygen_bond_angstrom": 1.368, "share_of_its_oxygens_on_Si": 0.17, "share_of_its_oxygens_on_Hf": 0.78}, "Ga": {"effective_coordination_number": 3.79, "oxygen_bond_angstrom": 1.837, "share_of_its_oxygens_on_Si": 0.38, "share_of_its_oxygens_on_Hf": 0.5}}, "Si_O_Si_bridges": 44, "oxygens_on_one_Si": 8, "O_O_bonds": 0}, "structure_from_the_learned_potentials": {"cell_angstrom": [10.5, 10.5, 29.0], "elements": "Si O O O O O O Si O Si O O Si O Si Si O O O O O O O Si O Si Si Si O Si O O Si O Si O O O Si Si O O O O O O Si Si O O O O O O Si Si O O O O O Si Si O O O O Si O Si O Si O Hf Hf O Hf Hf Hf O O Hf Hf O O Hf Hf O Hf O O O O O O O Hf O Hf Hf O O O Hf O O O O O O Hf O O Hf O O O Hf O O O Hf O O O Hf O Hf O O O O O O O Hf Hf O Hf Hf O O O O O Ga B Ga B O B O O O B O O B B O O O O O", "tags": "00010101010100010110011010101001110000010110100111100011001011001011111012222121222122121121212221111221221122111111122222211221112121211221211111111111111111111111", "positions_angstrom": [[4.192, 7.309, 6.46], [10.113, 2.678, 7.136], [5.676, 0.878, 5.338], [3.355, 4.731, 12.182], [7.445, 2.252, 6.844], [4.217, 7.151, 12.656], [2.158, 2.069, 6.615], [5.113, 8.369, 12.047], [2.629, 6.923, 6.233], [6.611, 1.902, 12.033], [1.363, 6.406, 8.561], [2.501, 6.907, 10.705], [7.486, 5.762, 8.795], [6.693, 7.176, 8.682], [5.198, 10.013, 6.157], [8.373, 0.34, 9.991], [8.448, 8.192, 6.594], [7.861, 7.586, 14.715], [9.22, 8.596, 12.636], [10.499, 6.681, 6.193], [5.989, 3.708, 5.47], [7.204, 4.928, 10.139], [0.172, 8.169, 10.323], [3.377, 1.341, 7.41], [1.176, 9.459, 12.337], [1.363, 6.176, 6.933], [2.433, 3.433, 12.592], [5.959, 2.256, 6.22], [4.029, 0.474, 14.547], [1.162, 3.162, 7.296], [6.44, 9.789, 7.179], [7.384, 10.048, 14.009], [1.002, 6.783, 10.088], [9.642, 0.021, 10.942], [8.837, 1.728, 7.441], [5.156, 6.067, 6.101], [8.263, 9.516, 8.997], [6.666, 4.734, 7.841], [5.213, 7.354, 9.298], [0.31, 5.389, 12.557], [4.788, 8.552, 5.554], [6.084, 3.33, 11.472], [4.919, 5.861, 10.035], [4.737, 2.256, 7.321], [7.088, 0.812, 10.894], [1.644, 3.34, 8.852], [6.424, 5.077, 6.246], [7.801, 1.036, 14.518], [9.163, 0.913, 15.369], [4.293, 3.416, 9.686], [0.881, 3.867, 12.71], [8.926, 6.031, 8.111], [8.643, 1.626, 9.049], [3.774, 10.405, 6.826], [5.576, 4.352, 10.289], [7.805, 8.568, 13.463], [4.245, 7.67, 8.058], [7.83, 5.786, 5.746], [5.044, 8.464, 10.429], [1.404, 4.589, 6.61], [1.56, 6.384, 13.006], [10.286, 9.167, 11.552], [8.938, 6.659, 6.601], [8.978, 0.225, 6.829], [2.878, 3.027, 14.138], [2.813, 1.052, 8.908], [0.161, 5.662, 10.935], [2.852, 2.573, 9.73], [2.546, 2.386, 11.332], [2.945, 6.322, 12.142], [6.654, 8.12, 12.417], [8.029, 9.513, 7.386], [4.219, 2.625, 16.625], [9.549, 1.488, 23.235], [4.301, 9.322, 22.134], [0.802, 7.882, 23.658], [6.05, 1.486, 23.236], [2.851, 4.253, 15.879], [9.549, 6.738, 23.234], [1.516, 2.79, 16.36], [2.551, 8.205, 21.842], [7.799, 9.324, 22.137], [2.55, 6.734, 23.231], [1.992, 5.95, 15.603], [0.797, 5.442, 23.601], [0.8, 4.071, 22.132], [9.576, 5.313, 19.488], [7.795, 5.444, 23.607], [1.005, 3.156, 18.299], [6.125, 9.574, 18.002], [7.801, 2.636, 23.661], [9.359, 8.736, 17.492], [6.05, 2.957, 21.846], [3.586, 0.494, 17.355], [7.801, 7.886, 23.662], [4.299, 7.883, 23.66], [7.798, 4.074, 22.135], [4.798, 5.097, 15.922], [9.405, 8.427, 19.442], [2.25, 10.258, 19.063], [4.287, 6.879, 19.603], [2.55, 2.954, 21.84], [4.298, 2.633, 23.66], [4.666, 8.317, 18.196], [7.795, 0.195, 23.61], [9.538, 0.235, 21.65], [7.802, 1.978, 13.159], [1.296, 10.498, 16.91], [0.802, 2.633, 23.659], [2.545, 0.23, 21.649], [2.435, 5.853, 19.605], [2.613, 8.393, 17.9], [4.307, 4.403, 19.989], [6.277, 3.495, 16.17], [2.4, 8.826, 14.288], [8.222, 6.768, 19.444], [9.671, 3.827, 18.184], [0.8, 9.321, 22.133], [9.549, 8.209, 21.846], [6.045, 0.234, 21.65], [0.797, 0.192, 23.603], [4.3, 4.072, 22.133], [2.546, 5.48, 21.648], [0.952, 4.327, 20.04], [9.489, 6.46, 16.606], [6.05, 6.735, 23.234], [6.044, 5.483, 21.648], [5.863, 5.449, 19.519], [7.588, 1.868, 19.249], [5.805, 6.464, 17.639], [4.3, 0.192, 23.605], [4.309, 7.464, 16.208], [6.051, 8.208, 21.846], [7.707, 4.185, 20.025], [9.538, 5.484, 21.649], [2.563, 1.132, 15.618], [6.272, 0.322, 19.502], [9.55, 2.959, 21.846], [2.55, 1.485, 23.233], [2.191, 7.836, 15.931], [4.3, 5.441, 23.604], [7.858, 9.508, 20.045], [2.438, 4.681, 17.948], [0.538, 6.74, 19.341], [0.705, 9.348, 19.948], [8.659, 5.965, 14.977], [4.322, 1.627, 17.63], [10.391, 10.225, 15.793], [7.375, 3.158, 19.092], [5.02, 1.729, 18.747], [4.645, 0.357, 13.355], [5.299, 1.424, 12.841], [6.59, 3.831, 18.137], [6.734, 1.724, 15.539], [1.594, 9.682, 13.601], [4.522, 9.724, 12.621], [0.124, 8.332, 15.618], [9.737, 7.774, 16.579], [5.023, 6.33, 16.509], [7.537, 4.609, 15.363], [1.602, 1.581, 19.213], [9.541, 5.605, 13.45], [1.158, 0.307, 14.306], [4.192, 9.658, 19.81]]}, "structure_after_r2SCAN": {"cell_angstrom": [10.5, 10.5, 29.0], "elements": "Si O O O O O O Si O Si O O Si O Si Si O O O O O O O Si O Si Si Si O Si O O Si O Si O O O Si Si O O O O O O Si Si O O O O O O Si Si O O O O O Si Si O O O O Si O Si O Si O Hf Hf O Hf Hf Hf O O Hf Hf O O Hf Hf O Hf O O O O O O O Hf O Hf Hf O O O Hf O O O O O O Hf O O Hf O O O Hf O O O Hf O O O Hf O Hf O O O O O O O Hf Hf O Hf Hf O O O O O Ga B Ga B O B O O O B O O B B O O O O O", "tags": "00010101010100010110011010101001110000010110100111100011001011001011111012222121222122121121212221111221221122111111122222211221112121211221211111111111111111111111", "positions_angstrom": [[4.192, 7.309, 6.46], [10.113, 2.678, 7.136], [5.676, 0.878, 5.338], [3.302, 4.735, 12.136], [7.445, 2.252, 6.844], [4.195, 7.125, 12.639], [2.158, 2.069, 6.615], [5.116, 8.329, 12.042], [2.629, 6.923, 6.233], [6.574, 1.901, 11.995], [1.363, 6.406, 8.561], [2.464, 6.96, 10.697], [7.486, 5.762, 8.795], [6.693, 7.176, 8.682], [5.198, 10.013, 6.157], [8.339, 0.346, 9.979], [8.448, 8.192, 6.594], [7.89, 7.594, 14.712], [9.214, 8.57, 12.597], [10.499, 6.681, 6.193], [5.989, 3.708, 5.47], [7.189, 4.92, 10.133], [0.116, 8.184, 10.254], [3.377, 1.341, 7.41], [1.158, 9.462, 12.232], [1.363, 6.176, 6.933], [2.39, 3.428, 12.536], [5.959, 2.256, 6.22], [3.994, 0.446, 14.514], [1.162, 3.162, 7.296], [6.44, 9.789, 7.179], [7.369, 10.026, 13.931], [0.973, 6.812, 10.062], [9.589, 0.036, 10.951], [8.837, 1.728, 7.441], [5.156, 6.067, 6.101], [8.263, 9.516, 8.997], [6.666, 4.734, 7.841], [5.213, 7.354, 9.298], [0.274, 5.388, 12.507], [4.788, 8.552, 5.554], [6.044, 3.342, 11.476], [4.905, 5.868, 10.04], [4.737, 2.256, 7.321], [7.033, 0.814, 10.85], [1.644, 3.34, 8.852], [6.424, 5.077, 6.246], [7.768, 1.015, 14.451], [9.12, 0.901, 15.315], [4.287, 3.42, 9.669], [0.84, 3.864, 12.654], [8.926, 6.031, 8.111], [8.643, 1.626, 9.049], [3.774, 10.405, 6.826], [5.56, 4.359, 10.28], [7.804, 8.538, 13.428], [4.245, 7.67, 8.058], [7.83, 5.786, 5.746], [5.049, 8.463, 10.429], [1.404, 4.589, 6.61], [1.517, 6.383, 12.97], [10.248, 9.168, 11.494], [8.938, 6.659, 6.601], [8.978, 0.225, 6.829], [2.835, 2.983, 14.058], [2.813, 1.052, 8.908], [0.134, 5.684, 10.895], [2.854, 2.57, 9.713], [2.526, 2.37, 11.302], [2.907, 6.328, 12.11], [6.647, 8.03, 12.419], [8.029, 9.513, 7.386], [4.146, 2.621, 16.528], [9.472, 1.472, 23.048], [4.225, 9.305, 21.947], [0.726, 7.866, 23.472], [5.973, 1.47, 23.049], [2.775, 4.235, 15.773], [9.472, 6.721, 23.047], [1.445, 2.764, 16.245], [2.474, 8.189, 21.655], [7.722, 9.308, 21.95], [2.474, 6.718, 23.044], [1.913, 5.919, 15.504], [0.72, 5.426, 23.414], [0.724, 4.055, 21.946], [9.496, 5.316, 19.279], [7.718, 5.428, 23.42], [0.919, 3.128, 18.16], [6.043, 9.594, 17.805], [7.724, 2.62, 23.474], [9.278, 8.748, 17.326], [5.974, 2.941, 21.659], [3.512, 0.499, 17.256], [7.725, 7.87, 23.475], [4.223, 7.867, 23.473], [7.722, 4.058, 21.948], [4.716, 5.085, 15.751], [9.327, 8.426, 19.277], [2.177, 10.251, 18.905], [4.221, 6.857, 19.416], [2.474, 2.938, 21.653], [4.221, 2.617, 23.473], [4.61, 8.31, 18.01], [7.719, 0.179, 23.423], [9.462, 0.219, 21.463], [7.78, 1.964, 13.104], [1.233, 10.456, 16.815], [0.726, 2.617, 23.472], [2.469, 0.214, 21.462], [2.359, 5.86, 19.426], [2.555, 8.356, 17.75], [4.241, 4.382, 19.81], [6.18, 3.475, 16.004], [2.371, 8.823, 14.172], [8.142, 6.769, 19.292], [9.588, 3.794, 18.016], [0.724, 9.305, 21.946], [9.472, 8.193, 21.659], [5.969, 0.218, 21.463], [0.72, 0.176, 23.416], [4.223, 4.056, 21.946], [2.47, 5.464, 21.461], [0.868, 4.327, 19.863], [9.463, 6.427, 16.555], [5.974, 6.718, 23.048], [5.968, 5.467, 21.461], [5.784, 5.421, 19.336], [7.519, 1.847, 19.059], [5.741, 6.453, 17.455], [4.224, 0.176, 23.418], [4.247, 7.452, 16.019], [5.974, 8.192, 21.659], [7.643, 4.163, 19.84], [9.461, 5.468, 21.462], [2.484, 1.112, 15.517], [6.198, 0.31, 19.323], [9.473, 2.943, 21.659], [2.474, 1.469, 23.046], [2.13, 7.806, 15.788], [4.223, 5.425, 23.417], [7.776, 9.498, 19.865], [2.368, 4.653, 17.81], [0.465, 6.741, 19.177], [0.628, 9.337, 19.773], [8.628, 5.931, 14.918], [4.246, 1.634, 17.536], [10.317, 10.175, 15.712], [7.31, 3.14, 18.906], [4.918, 1.744, 18.668], [4.64, 0.339, 13.337], [5.276, 1.418, 12.822], [6.512, 3.805, 17.961], [6.678, 1.691, 15.454], [1.55, 9.674, 13.504], [4.57, 9.695, 12.623], [0.076, 8.286, 15.501], [9.673, 7.752, 16.455], [4.957, 6.318, 16.328], [7.482, 4.598, 15.285], [1.493, 1.555, 19.083], [9.489, 5.587, 13.384], [1.08, 0.274, 14.222], [4.141, 9.626, 19.647]]}, "run_times": ["melt and quench of 2 cells with the learned potential PET-MAD, 64 runs (164 atoms): 2,203 to 5,410 s each on 4 vCPUs (AMD EPYC, Intel Xeon).", "r²SCAN relaxation, 128 runs (164 atoms): 99 to 746 s each on 16 vCPUs (AMD EPYC, Intel Xeon).", "HSE06 single point, 4 runs (164 atoms): 382 to 985 s each on 16 vCPUs (AMD EPYC, Intel Xeon)."]}